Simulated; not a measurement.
{"material": "amorphous Al₀.₅Ca₀.₅O₀.₇₆N₀.₃₃ on GaN", "family": "amorphous insulators on GaN and silicon carbide", "design": {"channel": "GaN", "host": "Ca", "guest": "Al", "share": 0.5, "nitrogen": 0.3}, "what": "one periodic stack of amorphous Al₀.₅Ca₀.₅O₀.₇₆N₀.₃₃ and GaN(0001), with two interfaces", "formula": "Al31Ca31Ga120H18N143O52", "method": "Quenched from the melt with the learned potential PET-MAD, and partly relaxed in r²SCAN with the channel's inner planes held. The barriers use this stack's line-up, HSE06 edges for the channel, and dielectric-dependent PBE0 edges for the vibrating glass. The channel is two mirrored halves, whose backs are capped with hydrogen and face each other across a gap.", "check_against_measurements": {"summary": "Barriers for holes were compared with 18 photoemission values from three groups, mostly of simple oxides on GaN. A change of insulator within one group's values was 0.63 eV off, against 1.03 eV for predicting no change, but among the metal oxides alone it was hardly better than predicting no change. Barriers for electrons failed the same check (1.6 eV off, no better than no change), and oxynitrides, the interface's own dipole and the other properties are unchecked.", "properties": {"barrier for holes": {"bar": "missed, with an error in a change of 0.63 eV, where 0.5 was allowed and predicting no change gives 1.03", "least_change_taken_as_resolved": "0.65 eV"}}, "failed": {"barrier for electrons": "an error in a change of 1.63 eV, against a bar of 0.50 and 1.60 for predicting no change"}}, "known_limit": "Against 12 measured cases on GaN and SiC, ten of this method's conduction edges were within about 0.8 eV, as often high as low. MgO's was about 3 eV too low, and that of an oxide of Al and Ti 1.5 eV too high. So a change in the barrier for electrons between insulators was no better than predicting none.", "caveats": ["By our own rule, a cell is partly crystallised if its cations' strongest Bragg peak is over half a perfect crystal's. Glassy ones have 0.15 to 0.4 of it, and some lie between.", "The hybrid's gaps of these glasses can miss those of real films by about 2 eV either way. Silica's is 9.9 eV against a measured 8.9 (Afanas'ev and Stesmans, 2000), and MgO's barriers on GaN are 2.3 eV for holes and 0.1 for electrons, against a measured 1.2 and 2.8 (Supardan and colleagues, 2019)."], "against_photoemission": "This very pair wasn't compared. In the check's Al₂O₃ on GaN, the insulator's conduction edge over the channel's valence edge is 0.13 eV above the median of 3 series of measurements (whose values span 0.8 eV), and the barrier for holes is within 0.1 eV of the median of 2 series of measurements (whose values span 0.8 eV). In the check's Al₀.₆₄Ti₀.₃₆O₁.₆₈ on GaN, the insulator's conduction edge over the channel's valence edge is 1.55 eV above one group's measured value, and the barrier for holes is 0.66 eV above one group's measured value. Nitrogen moves the valence edge, and this design may miss by another amount.", "quench_ps": 13.8, "partly_crystallised": false, "strongest_bragg_peak_of_the_cations": 0.136, "barriers_ev": {"electrons": 2.227, "holes": -1.028}, "r2scan_gap_at_one_k_point_ev": 0.105, "largest_force_left_ev_angstrom": 1.319, "structure_from_learned_potential": {"lattice_angstrom": [[9.567, 5.524, 0.0], [-9.567, 5.524, 0.0], [0.0, 0.0, 49.587]], "sites_fractional": [["Ga", 0.0104, 0.5071, 0.5635], ["Ga", 0.1678, 0.8335, 0.5636], ["Ga", 0.0035, 0.002, 0.5627], ["Ga", 0.1683, 0.333, 0.5684], ["Ga", 0.3315, 0.6704, 0.5681], ["Ga", 0.3367, 0.1732, 0.5679], ["Ga", 0.5075, 0.5088, 0.5693], ["Ga", 0.6726, 0.8397, 0.5657], ["Ga", 0.5021, 0.0055, 0.5578], ["Ga", 0.6803, 0.3426, 0.5668], ["Ga", 0.8365, 0.6708, 0.5635], ["Ga", 0.8361, 0.1661, 0.5644], ["N", 0.1751, 0.6731, 0.5511], ["N", 0.3349, 0.0054, 0.5524], ["N", 0.1719, 0.1725, 0.5523], ["N", 0.3375, 0.5044, 0.5557], ["N", 0.502, 0.8366, 0.5539], ["N", 0.5095, 0.3409, 0.5559], ["N", 0.6679, 0.6705, 0.5528], ["N", 0.8357, 0.0014, 0.5514], ["N", 0.6701, 0.1738, 0.5526], ["N", 0.8392, 0.5035, 0.5521], ["N", 0.0027, 0.8334, 0.5511], ["N", 0.0037, 0.335, 0.5535], ["Ga", 0.1683, 0.6676, 0.5125], ["Ga", 0.3313, 0.0011, 0.5124], ["Ga", 0.1678, 0.1685, 0.5135], ["Ga", 0.3339, 0.5001, 0.515], ["Ga", 0.4997, 0.8309, 0.513], ["Ga", 0.5012, 0.3348, 0.5147], ["Ga", 0.6659, 0.6662, 0.5135], ["Ga", 0.8334, 0.9996, 0.5127], ["Ga", 0.6692, 0.17, 0.5123], ["Ga", 0.8339, 0.5003, 0.5129], ["Ga", 0.9999, 0.833, 0.5123], ["Ga", 0.0018, 0.3336, 0.5136], ["N", 0.0, 0.5, 0.5005], ["N", 0.1667, 0.8333, 0.5005], ["N", 0.0, 0.0, 0.5005], ["N", 0.1667, 0.3333, 0.5005], ["N", 0.3333, 0.6667, 0.5005], ["N", 0.3333, 0.1667, 0.5005], ["N", 0.5, 0.5, 0.5005], ["N", 0.6667, 0.8333, 0.5005], ["N", 0.5, 0.0, 0.5005], ["N", 0.6667, 0.3333, 0.5005], ["N", 0.8333, 0.6667, 0.5005], ["N", 0.8333, 0.1667, 0.5005], ["Ga", 0.0, 0.5, 0.4611], ["Ga", 0.1667, 0.8333, 0.4611], ["Ga", 0.0, 0.0, 0.4611], ["Ga", 0.1667, 0.3333, 0.4611], ["Ga", 0.3333, 0.6667, 0.4611], ["Ga", 0.3333, 0.1667, 0.4611], ["Ga", 0.5, 0.5, 0.4611], ["Ga", 0.6667, 0.8333, 0.4611], ["Ga", 0.5, 0.0, 0.4611], ["Ga", 0.6667, 0.3333, 0.4611], ["Ga", 0.8333, 0.6667, 0.4611], ["Ga", 0.8333, 0.1667, 0.4611], ["N", 0.1667, 0.6667, 0.4482], ["N", 0.3333, 1.0, 0.4482], ["N", 0.1667, 0.1667, 0.4482], ["N", 0.3333, 0.5, 0.4482], ["N", 0.5, 0.8333, 0.4482], ["N", 0.5, 0.3333, 0.4482], ["N", 0.6667, 0.6667, 0.4482], ["N", 0.8333, 1.0, 0.4482], ["N", 0.6667, 0.1667, 0.4482], ["N", 0.8333, 0.5, 0.4482], ["N", 0.0, 0.8333, 0.4482], ["N", 1.0, 0.3333, 0.4482], ["Ga", 0.1667, 0.6667, 0.4087], ["Ga", 0.3333, 1.0, 0.4087], ["Ga", 0.1667, 0.1667, 0.4087], ["Ga", 0.3333, 0.5, 0.4087], ["Ga", 0.5, 0.8333, 0.4087], ["Ga", 0.5, 0.3333, 0.4087], ["Ga", 0.6667, 0.6667, 0.4087], ["Ga", 0.8333, 1.0, 0.4087], ["Ga", 0.6667, 0.1667, 0.4087], ["Ga", 0.8333, 0.5, 0.4087], ["Ga", 0.0, 0.8333, 0.4087], ["Ga", 1.0, 0.3333, 0.4087], ["N", 0.0, 0.5, 0.3958], ["N", 0.1667, 0.8333, 0.3958], ["N", 0.0, 0.0, 0.3958], ["N", 0.1667, 0.3333, 0.3958], ["N", 0.3333, 0.6667, 0.3958], ["N", 0.3333, 0.1667, 0.3958], ["N", 0.5, 0.5, 0.3958], ["N", 0.6667, 0.8333, 0.3958], ["N", 0.5, 0.0, 0.3958], ["N", 0.6667, 0.3333, 0.3958], ["N", 0.8333, 0.6667, 0.3958], ["N", 0.8333, 0.1667, 0.3958], ["Ga", 0.0, 0.5, 0.3563], ["Ga", 0.1667, 0.8333, 0.3563], ["Ga", 0.0, 0.0, 0.3563], ["Ga", 0.1667, 0.3333, 0.3563], ["Ga", 0.3333, 0.6667, 0.3563], ["Ga", 0.3333, 0.1667, 0.3563], ["Ga", 0.5, 0.5, 0.3563], ["Ga", 0.6667, 0.8333, 0.3563], ["Ga", 0.5, 0.0, 0.3563], ["Ga", 0.6667, 0.3333, 0.3563], ["Ga", 0.8333, 0.6667, 0.3563], ["Ga", 0.8333, 0.1667, 0.3563], ["N", 0.1667, 0.6667, 0.3434], ["N", 0.3333, 1.0, 0.3434], ["N", 0.1667, 0.1667, 0.3434], ["N", 0.3333, 0.5, 0.3434], ["N", 0.5, 0.8333, 0.3434], ["N", 0.5, 0.3333, 0.3434], ["N", 0.6667, 0.6667, 0.3434], ["N", 0.8333, 1.0, 0.3434], ["N", 0.6667, 0.1667, 0.3434], ["N", 0.8333, 0.5, 0.3434], ["N", 0.0, 0.8333, 0.3434], ["N", 1.0, 0.3333, 0.3434], ["H", 0.3333, 1.0, 0.3228], ["H", 0.1667, 0.1667, 0.3228], ["H", 0.3333, 0.5, 0.3228], ["H", 0.5, 0.8333, 0.3228], ["H", 0.6667, 0.6667, 0.3228], ["H", 0.6667, 0.1667, 0.3228], ["H", 0.8333, 0.5, 0.3228], ["H", 0.0, 0.8333, 0.3228], ["H", 1.0, 0.3333, 0.3228], ["Ga", 0.0036, 0.5047, 0.0067], ["Ga", 0.1586, 0.8244, 0.9987], ["Ga", 0.0048, 0.0031, 0.9974], ["Ga", 0.1657, 0.3338, 0.0012], ["Ga", 0.3382, 0.6679, 0.0066], ["Ga", 0.3313, 0.1702, 0.9993], ["Ga", 0.4985, 0.4988, 0.9955], ["Ga", 0.674, 0.8385, 0.9982], ["Ga", 0.4884, 0.0008, 0.9974], ["Ga", 0.6675, 0.3416, 0.9984], ["Ga", 0.8323, 0.6685, 0.0067], ["Ga", 0.834, 0.1649, 0.9989], ["N", 0.172, 0.6674, 0.015], ["N", 0.3243, 0.9959, 0.0122], ["N", 0.1641, 0.1668, 0.0136], ["N", 0.3357, 0.5006, 0.0131], ["N", 0.5038, 0.8394, 0.0106], ["N", 0.4999, 0.3365, 0.0131], ["N", 0.6634, 0.6667, 0.0121], ["N", 0.8379, 0.002, 0.0127], ["N", 0.6629, 0.1658, 0.0103], ["N", 0.8371, 0.5038, 0.0144], ["N", 0.9992, 0.8358, 0.0131], ["N", 0.9966, 0.3341, 0.0131], ["Ga", 0.1676, 0.6684, 0.0545], ["Ga", 0.3328, 0.0005, 0.0517], ["Ga", 0.1665, 0.1655, 0.0524], ["Ga", 0.3343, 0.4981, 0.0529], ["Ga", 0.503, 0.837, 0.0524], ["Ga", 0.4995, 0.3337, 0.0518], ["Ga", 0.6635, 0.666, 0.0524], ["Ga", 0.8351, 0.0004, 0.0518], ["Ga", 0.666, 0.1666, 0.0511], ["Ga", 0.8317, 0.4986, 0.0542], ["Ga", 0.0018, 0.8362, 0.0529], ["Ga", 0.9993, 0.3312, 0.0532], ["N", 0.0, 0.5, 0.0653], ["N", 0.1667, 0.8333, 0.0653], ["N", 0.0, 0.0, 0.0653], ["N", 0.1667, 0.3333, 0.0653], ["N", 0.3333, 0.6667, 0.0653], ["N", 0.3333, 0.1667, 0.0653], ["N", 0.5, 0.5, 0.0653], ["N", 0.6667, 0.8333, 0.0653], ["N", 0.5, 0.0, 0.0653], ["N", 0.6667, 0.3333, 0.0653], ["N", 0.8333, 0.6667, 0.0653], ["N", 0.8333, 0.1667, 0.0653], ["Ga", 0.0, 0.5, 0.1048], ["Ga", 0.1667, 0.8333, 0.1048], ["Ga", 0.0, 0.0, 0.1048], ["Ga", 0.1667, 0.3333, 0.1048], ["Ga", 0.3333, 0.6667, 0.1048], ["Ga", 0.3333, 0.1667, 0.1048], ["Ga", 0.5, 0.5, 0.1048], ["Ga", 0.6667, 0.8333, 0.1048], ["Ga", 0.5, 0.0, 0.1048], ["Ga", 0.6667, 0.3333, 0.1048], ["Ga", 0.8333, 0.6667, 0.1048], ["Ga", 0.8333, 0.1667, 0.1048], ["N", 0.1667, 0.6667, 0.1177], ["N", 0.3333, 1.0, 0.1177], ["N", 0.1667, 0.1667, 0.1177], ["N", 0.3333, 0.5, 0.1177], ["N", 0.5, 0.8333, 0.1177], ["N", 0.5, 0.3333, 0.1177], ["N", 0.6667, 0.6667, 0.1177], ["N", 0.8333, 1.0, 0.1177], ["N", 0.6667, 0.1667, 0.1177], ["N", 0.8333, 0.5, 0.1177], ["N", 0.0, 0.8333, 0.1177], ["N", 1.0, 0.3333, 0.1177], ["Ga", 0.1667, 0.6667, 0.1571], ["Ga", 0.3333, 1.0, 0.1571], ["Ga", 0.1667, 0.1667, 0.1571], ["Ga", 0.3333, 0.5, 0.1571], ["Ga", 0.5, 0.8333, 0.1571], ["Ga", 0.5, 0.3333, 0.1571], ["Ga", 0.6667, 0.6667, 0.1571], ["Ga", 0.8333, 1.0, 0.1571], ["Ga", 0.6667, 0.1667, 0.1571], ["Ga", 0.8333, 0.5, 0.1571], ["Ga", 0.0, 0.8333, 0.1571], ["Ga", 1.0, 0.3333, 0.1571], ["N", 0.0, 0.5, 0.17], ["N", 0.1667, 0.8333, 0.17], ["N", 0.0, 0.0, 0.17], ["N", 0.1667, 0.3333, 0.17], ["N", 0.3333, 0.6667, 0.17], ["N", 0.3333, 0.1667, 0.17], ["N", 0.5, 0.5, 0.17], ["N", 0.6667, 0.8333, 0.17], ["N", 0.5, 0.0, 0.17], ["N", 0.6667, 0.3333, 0.17], ["N", 0.8333, 0.6667, 0.17], ["N", 0.8333, 0.1667, 0.17], ["Ga", 0.0, 0.5, 0.2095], ["Ga", 0.1667, 0.8333, 0.2095], ["Ga", 0.0, 0.0, 0.2095], ["Ga", 0.1667, 0.3333, 0.2095], ["Ga", 0.3333, 0.6667, 0.2095], ["Ga", 0.3333, 0.1667, 0.2095], ["Ga", 0.5, 0.5, 0.2095], ["Ga", 0.6667, 0.8333, 0.2095], ["Ga", 0.5, 0.0, 0.2095], ["Ga", 0.6667, 0.3333, 0.2095], ["Ga", 0.8333, 0.6667, 0.2095], ["Ga", 0.8333, 0.1667, 0.2095], ["N", 0.1667, 0.6667, 0.2224], ["N", 0.3333, 1.0, 0.2224], ["N", 0.1667, 0.1667, 0.2224], ["N", 0.3333, 0.5, 0.2224], ["N", 0.5, 0.8333, 0.2224], ["N", 0.5, 0.3333, 0.2224], ["N", 0.6667, 0.6667, 0.2224], ["N", 0.8333, 1.0, 0.2224], ["N", 0.6667, 0.1667, 0.2224], ["N", 0.8333, 0.5, 0.2224], ["N", 0.0, 0.8333, 0.2224], ["N", 1.0, 0.3333, 0.2224], ["H", 0.3333, 1.0, 0.243], ["H", 0.1667, 0.1667, 0.243], ["H", 0.3333, 0.5, 0.243], ["H", 0.5, 0.8333, 0.243], ["H", 0.6667, 0.6667, 0.243], ["H", 0.6667, 0.1667, 0.243], ["H", 0.8333, 0.5, 0.243], ["H", 0.0, 0.8333, 0.243], ["H", 1.0, 0.3333, 0.243], ["N", 0.1335, 0.0889, 0.7511], ["Ca", 0.0696, 0.6301, 0.7916], ["Ca", 0.9577, 0.2471, 0.8987], ["O", 0.6709, 0.8297, 0.6028], ["O", 0.9315, 0.2466, 0.7269], ["N", 0.4106, 0.9629, 0.8229], ["N", 0.6867, 0.3807, 0.9619], ["Al", 0.6863, 0.9115, 0.7661], ["O", 0.1794, 0.5647, 0.6751], ["Al", 0.5725, 0.3695, 0.712], ["O", 0.4011, 0.3942, 0.7848], ["O", 0.1769, 0.2635, 0.9156], ["O", 0.1276, 0.1835, 0.6984], ["O", 0.795, 0.1267, 0.5998], ["N", 0.3312, 0.1932, 0.9618], ["Ca", 0.2225, 0.3878, 0.8164], ["O", 0.8644, 0.2139, 0.6511], ["O", 0.126, 0.0515, 0.6442], ["N", 0.5429, 0.1393, 0.8664], ["O", 0.3279, 0.7578, 0.867], ["Al", 0.5114, 0.3502, 0.949], ["N", 0.3474, 0.7018, 0.8046], ["O", 0.342, 0.7142, 0.9321], ["Al", 0.3301, 0.7386, 0.675], ["O", 0.1686, 0.3262, 0.6057], ["Ca", 0.526, 0.3142, 0.6313], ["Al", 0.3671, 0.0896, 0.9379], ["N", 0.1101, 0.7638, 0.8325], ["Ca", 0.4367, 0.2171, 0.7656], ["O", 0.061, 0.2755, 0.7816], ["O", 0.3308, 0.3375, 0.6494], ["O", 0.8153, 0.6476, 0.601], ["N", 0.1149, 0.017, 0.8036], ["Ca", 0.8474, 0.0289, 0.8285], ["O", 0.5854, 0.9878, 0.7755], ["Al", 0.6233, 0.5619, 0.862], ["O", 0.9885, 0.7692, 0.7673], ["Ca", 0.3022, 0.1736, 0.6792], ["Al", 0.2792, 0.8193, 0.9434], ["N", 0.7488, 0.1858, 0.8311], ["Al", 0.0586, 0.8622, 0.9421], ["Ca", 0.6952, 0.2248, 0.6793], ["Ca", 0.8178, 0.7539, 0.8002], ["Ca", 0.6709, 0.1751, 0.9435], ["Al", 0.5762, 0.0296, 0.8404], ["Al", 0.2235, 0.2277, 0.6244], ["O", 0.9414, 0.4484, 0.8171], ["Ca", 0.9233, 0.0269, 0.7241], ["Al", 0.0755, 0.911, 0.8354], ["O", 0.8961, 0.8541, 0.8424], ["Al", 0.1697, 0.1936, 0.9486], ["N", 0.2281, 0.9322, 0.9231], ["Al", 0.0232, 0.5808, 0.677], ["N", 0.4908, 0.2436, 0.9174], ["Ca", 0.9779, 0.8225, 0.6676], ["N", 0.0202, 0.0076, 0.9577], ["Al", 0.4095, 0.8983, 0.7893], ["O", 0.8676, 0.8347, 0.7029], ["Ca", 0.3485, 0.5353, 0.6329], ["O", 0.3139, 0.6901, 0.6049], ["Al", 0.2202, 0.2412, 0.7293], ["Ca", 0.8822, 0.5226, 0.9355], ["O", 0.4726, 0.729, 0.6604], ["N", 0.5798, 0.3077, 0.8072], ["O", 0.7463, 0.3663, 0.6073], ["Ca", 0.8663, 0.672, 0.7285], ["O", 0.5359, 0.5345, 0.6077], ["Al", 0.0482, 0.1076, 0.7815], ["O", 0.2285, 0.4047, 0.7366], ["Ca", 0.675, 0.6757, 0.9354], ["Al", 0.7609, 0.218, 0.6239], ["Ca", 0.866, 0.8515, 0.8876], ["O", 0.5915, 0.1296, 0.6372], ["O", 0.6098, 0.8807, 0.839], ["Ca", 0.0514, 0.3251, 0.6837], ["Ca", 0.9481, 0.5718, 0.8565], ["O", 0.8323, 0.008, 0.912], ["Al", 0.8854, 0.5468, 0.6157], ["O", 0.8402, 0.1472, 0.9619], ["N", 0.493, 0.5026, 0.9579], ["Ca", 0.186, 0.7304, 0.7324], ["N", 0.317, 0.156, 0.6051], ["Al", 0.8621, 0.3674, 0.7269], ["O", 0.7087, 0.8543, 0.9619], ["Al", 0.1576, 0.9878, 0.6129], ["Ca", 0.516, 0.791, 0.8865], ["Ca", 0.5233, 0.9989, 0.7322], ["O", 0.2868, 0.8167, 0.6478], ["O", 0.441, 0.9909, 0.9588], ["O", 0.7678, 0.7742, 0.6477], ["Ca", 0.3078, 0.9422, 0.8791], ["O", 0.6226, 0.5466, 0.7205], ["Ca", 0.6484, 0.7439, 0.6914], ["Al", 0.8514, 0.0047, 0.9472], ["O", 0.7845, 0.3154, 0.9107], ["Al", 0.0655, 0.3649, 0.7515], ["O", 0.9056, 0.7383, 0.9245], ["O", 0.3743, 0.8263, 0.7056], ["O", 0.0428, 0.7112, 0.6998], ["Al", 0.5267, 0.7253, 0.8156], ["N", 0.1094, 0.7497, 0.9638], ["O", 0.8985, 0.4202, 0.6919], ["O", 0.6766, 0.9075, 0.7308], ["Al", 0.6497, 0.2889, 0.8402], ["O", 0.03, 0.5539, 0.599], ["N", 0.9917, 0.6336, 0.6444], ["Ca", 0.3052, 0.4981, 0.9357], ["O", 0.1842, 0.0305, 0.8612], ["N", 0.6894, 0.4361, 0.8651], ["O", 0.9908, 0.4118, 0.8704], ["Al", 0.6955, 0.695, 0.617], ["Al", 0.2876, 0.7781, 0.8337], ["O", 0.0296, 0.2323, 0.8399], ["O", 0.1577, 0.3312, 0.9649], ["O", 0.554, 0.3155, 0.6773], ["Al", 0.1423, 0.9427, 0.7706], ["Al", 0.6317, 0.2876, 0.8915], ["O", 0.0068, 0.9828, 0.5989], ["Ca", 0.3027, 0.2395, 0.882], ["O", 0.8579, 0.9904, 0.7803], ["N", 0.9964, 0.4877, 0.7515], ["N", 0.6258, 0.6652, 0.8903], ["Ca", 0.8722, 0.0135, 0.6286], ["O", 0.3741, 0.3402, 0.8408], ["Ca", 0.4589, 0.5493, 0.7531], ["N", 0.665, 0.282, 0.7293], ["O", 0.3927, 0.2748, 0.723], ["Al", 0.1629, 0.7049, 0.6223], ["Al", 0.9323, 0.3192, 0.84], ["Ca", 0.7682, 0.2866, 0.7878], ["O", 0.6124, 0.7471, 0.782], ["N", 0.5933, 0.6054, 0.8272], ["Ca", 0.3428, 0.1276, 0.8255], ["Al", 0.5059, 0.4233, 0.8143], ["O", 0.1662, 0.8428, 0.6014], ["Ca", 0.4976, 0.889, 0.6275], ["N", 0.3051, 0.9316, 0.7635]]}, "structure_after_r2scan": {"lattice_angstrom": [[9.567, 5.524, 0.0], [-9.567, 5.524, 0.0], [0.0, 0.0, 49.587]], "sites_fractional": [["Ga", 0.0076, 0.5034, 0.5637], ["Ga", 0.1654, 0.8289, 0.5644], ["Ga", 0.0014, 0.9986, 0.5631], ["Ga", 0.1667, 0.3293, 0.5684], ["Ga", 0.3288, 0.6661, 0.5685], ["Ga", 0.3332, 0.1678, 0.5682], ["Ga", 0.5051, 0.5049, 0.5694], ["Ga", 0.6707, 0.8363, 0.5662], ["Ga", 0.5006, 0.0023, 0.559], ["Ga", 0.678, 0.3382, 0.5675], ["Ga", 0.8344, 0.667, 0.564], ["Ga", 0.8352, 0.163, 0.5648], ["N", 0.1726, 0.6695, 0.5513], ["N", 0.3325, 0.0006, 0.5526], ["N", 0.1696, 0.1688, 0.5523], ["N", 0.3357, 0.5011, 0.5555], ["N", 0.5, 0.833, 0.554], ["N", 0.507, 0.3367, 0.556], ["N", 0.6665, 0.6674, 0.5529], ["N", 0.8339, 0.9983, 0.5515], ["N", 0.6689, 0.1705, 0.5528], ["N", 0.8364, 0.4998, 0.5523], ["N", 0.0011, 0.8298, 0.5514], ["N", 0.0024, 0.3323, 0.5535], ["Ga", 0.1681, 0.6674, 0.5128], ["Ga", 0.3313, 0.0006, 0.5129], ["Ga", 0.1675, 0.1681, 0.5136], ["Ga", 0.3337, 0.4998, 0.5151], ["Ga", 0.4995, 0.8307, 0.5134], ["Ga", 0.5011, 0.3344, 0.5151], ["Ga", 0.6659, 0.666, 0.5138], ["Ga", 0.8332, 0.9993, 0.5129], ["Ga", 0.6687, 0.1695, 0.5127], ["Ga", 0.8334, 0.4999, 0.5132], ["Ga", 0.9998, 0.8326, 0.5127], ["Ga", 0.0016, 0.3332, 0.5138], ["N", 0.0, 0.5, 0.5005], ["N", 0.1667, 0.8333, 0.5005], ["N", 0.0, 0.0, 0.5005], ["N", 0.1667, 0.3333, 0.5005], ["N", 0.3333, 0.6667, 0.5005], ["N", 0.3333, 0.1667, 0.5005], ["N", 0.5, 0.5, 0.5005], ["N", 0.6667, 0.8333, 0.5005], ["N", 0.5, 0.0, 0.5005], ["N", 0.6667, 0.3333, 0.5005], ["N", 0.8333, 0.6667, 0.5005], ["N", 0.8333, 0.1667, 0.5005], ["Ga", 0.0, 0.5, 0.4611], ["Ga", 0.1667, 0.8333, 0.4611], ["Ga", 0.0, 0.0, 0.4611], ["Ga", 0.1667, 0.3333, 0.4611], ["Ga", 0.3333, 0.6667, 0.4611], ["Ga", 0.3333, 0.1667, 0.4611], ["Ga", 0.5, 0.5, 0.4611], ["Ga", 0.6667, 0.8333, 0.4611], ["Ga", 0.5, 0.0, 0.4611], ["Ga", 0.6667, 0.3333, 0.4611], ["Ga", 0.8333, 0.6667, 0.4611], ["Ga", 0.8333, 0.1667, 0.4611], ["N", 0.1667, 0.6667, 0.4482], ["N", 0.3333, 1.0, 0.4482], ["N", 0.1667, 0.1667, 0.4482], ["N", 0.3333, 0.5, 0.4482], ["N", 0.5, 0.8333, 0.4482], ["N", 0.5, 0.3333, 0.4482], ["N", 0.6667, 0.6667, 0.4482], ["N", 0.8333, 1.0, 0.4482], ["N", 0.6667, 0.1667, 0.4482], ["N", 0.8333, 0.5, 0.4482], ["N", 0.0, 0.8333, 0.4482], ["N", 1.0, 0.3333, 0.4482], ["Ga", 0.1667, 0.6667, 0.4087], ["Ga", 0.3333, 1.0, 0.4087], ["Ga", 0.1667, 0.1667, 0.4087], ["Ga", 0.3333, 0.5, 0.4087], ["Ga", 0.5, 0.8333, 0.4087], ["Ga", 0.5, 0.3333, 0.4087], ["Ga", 0.6667, 0.6667, 0.4087], ["Ga", 0.8333, 1.0, 0.4087], ["Ga", 0.6667, 0.1667, 0.4087], ["Ga", 0.8333, 0.5, 0.4087], ["Ga", 0.0, 0.8333, 0.4087], ["Ga", 1.0, 0.3333, 0.4087], ["N", 0.0, 0.5, 0.3958], ["N", 0.1667, 0.8333, 0.3958], ["N", 0.0, 0.0, 0.3958], ["N", 0.1667, 0.3333, 0.3958], ["N", 0.3333, 0.6667, 0.3958], ["N", 0.3333, 0.1667, 0.3958], ["N", 0.5, 0.5, 0.3958], ["N", 0.6667, 0.8333, 0.3958], ["N", 0.5, 0.0, 0.3958], ["N", 0.6667, 0.3333, 0.3958], ["N", 0.8333, 0.6667, 0.3958], ["N", 0.8333, 0.1667, 0.3958], ["Ga", 0.0, 0.5, 0.3563], ["Ga", 0.1667, 0.8333, 0.3563], ["Ga", 0.0, 0.0, 0.3563], ["Ga", 0.1667, 0.3333, 0.3563], ["Ga", 0.3333, 0.6667, 0.3563], ["Ga", 0.3333, 0.1667, 0.3563], ["Ga", 0.5, 0.5, 0.3563], ["Ga", 0.6667, 0.8333, 0.3563], ["Ga", 0.5, 0.0, 0.3563], ["Ga", 0.6667, 0.3333, 0.3563], ["Ga", 0.8333, 0.6667, 0.3563], ["Ga", 0.8333, 0.1667, 0.3563], ["N", 0.1667, 0.6667, 0.3434], ["N", 0.3333, 1.0, 0.3434], ["N", 0.1667, 0.1667, 0.3434], ["N", 0.3333, 0.5, 0.3434], ["N", 0.5, 0.8333, 0.3434], ["N", 0.5, 0.3333, 0.3434], ["N", 0.6667, 0.6667, 0.3434], ["N", 0.8333, 1.0, 0.3434], ["N", 0.6667, 0.1667, 0.3434], ["N", 0.8333, 0.5, 0.3434], ["N", 0.0, 0.8333, 0.3434], ["N", 1.0, 0.3333, 0.3434], ["H", 0.3333, 1.0, 0.3228], ["H", 0.1667, 0.1667, 0.3228], ["H", 0.3333, 0.5, 0.3228], ["H", 0.5, 0.8333, 0.3228], ["H", 0.6667, 0.6667, 0.3228], ["H", 0.6667, 0.1667, 0.3228], ["H", 0.8333, 0.5, 0.3228], ["H", 0.0, 0.8333, 0.3228], ["H", 1.0, 0.3333, 0.3228], ["Ga", 0.0058, 0.516, 0.0021], ["Ga", 0.1546, 0.8229, 0.0016], ["Ga", 0.0017, 0.0002, 0.9979], ["Ga", 0.1628, 0.333, 0.0009], ["Ga", 0.3343, 0.6661, 0.9994], ["Ga", 0.3277, 0.1667, 0.9998], ["Ga", 0.4947, 0.4935, 0.9952], ["Ga", 0.6702, 0.8361, 0.9986], ["Ga", 0.4863, 0.9963, 0.9989], ["Ga", 0.6661, 0.3384, 0.9975], ["Ga", 0.8312, 0.6672, 0.0062], ["Ga", 0.834, 0.1648, 0.9987], ["N", 0.1754, 0.6673, 0.0151], ["N", 0.323, 0.9952, 0.0132], ["N", 0.1614, 0.1657, 0.0138], ["N", 0.3336, 0.5018, 0.0118], ["N", 0.4997, 0.8339, 0.0108], ["N", 0.4983, 0.3329, 0.0129], ["N", 0.6612, 0.6641, 0.0119], ["N", 0.8358, 0.0007, 0.0129], ["N", 0.6619, 0.1634, 0.0106], ["N", 0.8346, 0.5021, 0.0138], ["N", 0.9953, 0.8354, 0.0144], ["N", 0.9952, 0.3393, 0.0118], ["Ga", 0.1685, 0.6668, 0.0536], ["Ga", 0.3326, 0.0004, 0.0521], ["Ga", 0.166, 0.1659, 0.0523], ["Ga", 0.3342, 0.5002, 0.0515], ["Ga", 0.5003, 0.8341, 0.0515], ["Ga", 0.4997, 0.3337, 0.0515], ["Ga", 0.6634, 0.6657, 0.052], ["Ga", 0.8346, 0.0003, 0.0517], ["Ga", 0.6658, 0.1662, 0.0508], ["Ga", 0.8327, 0.4984, 0.0532], ["Ga", 0.0006, 0.8358, 0.0533], ["Ga", 0.9991, 0.3335, 0.0519], ["N", 0.0, 0.5, 0.0653], ["N", 0.1667, 0.8333, 0.0653], ["N", 0.0, 0.0, 0.0653], ["N", 0.1667, 0.3333, 0.0653], ["N", 0.3333, 0.6667, 0.0653], ["N", 0.3333, 0.1667, 0.0653], ["N", 0.5, 0.5, 0.0653], ["N", 0.6667, 0.8333, 0.0653], ["N", 0.5, 0.0, 0.0653], ["N", 0.6667, 0.3333, 0.0653], ["N", 0.8333, 0.6667, 0.0653], ["N", 0.8333, 0.1667, 0.0653], ["Ga", 0.0, 0.5, 0.1048], ["Ga", 0.1667, 0.8333, 0.1048], ["Ga", 0.0, 0.0, 0.1048], ["Ga", 0.1667, 0.3333, 0.1048], ["Ga", 0.3333, 0.6667, 0.1048], ["Ga", 0.3333, 0.1667, 0.1048], ["Ga", 0.5, 0.5, 0.1048], ["Ga", 0.6667, 0.8333, 0.1048], ["Ga", 0.5, 0.0, 0.1048], ["Ga", 0.6667, 0.3333, 0.1048], ["Ga", 0.8333, 0.6667, 0.1048], ["Ga", 0.8333, 0.1667, 0.1048], ["N", 0.1667, 0.6667, 0.1177], ["N", 0.3333, 1.0, 0.1177], ["N", 0.1667, 0.1667, 0.1177], ["N", 0.3333, 0.5, 0.1177], ["N", 0.5, 0.8333, 0.1177], ["N", 0.5, 0.3333, 0.1177], ["N", 0.6667, 0.6667, 0.1177], ["N", 0.8333, 1.0, 0.1177], ["N", 0.6667, 0.1667, 0.1177], ["N", 0.8333, 0.5, 0.1177], ["N", 0.0, 0.8333, 0.1177], ["N", 1.0, 0.3333, 0.1177], ["Ga", 0.1667, 0.6667, 0.1571], ["Ga", 0.3333, 1.0, 0.1571], ["Ga", 0.1667, 0.1667, 0.1571], ["Ga", 0.3333, 0.5, 0.1571], ["Ga", 0.5, 0.8333, 0.1571], ["Ga", 0.5, 0.3333, 0.1571], ["Ga", 0.6667, 0.6667, 0.1571], ["Ga", 0.8333, 1.0, 0.1571], ["Ga", 0.6667, 0.1667, 0.1571], ["Ga", 0.8333, 0.5, 0.1571], ["Ga", 0.0, 0.8333, 0.1571], ["Ga", 1.0, 0.3333, 0.1571], ["N", 0.0, 0.5, 0.17], ["N", 0.1667, 0.8333, 0.17], ["N", 0.0, 0.0, 0.17], ["N", 0.1667, 0.3333, 0.17], ["N", 0.3333, 0.6667, 0.17], ["N", 0.3333, 0.1667, 0.17], ["N", 0.5, 0.5, 0.17], ["N", 0.6667, 0.8333, 0.17], ["N", 0.5, 0.0, 0.17], ["N", 0.6667, 0.3333, 0.17], ["N", 0.8333, 0.6667, 0.17], ["N", 0.8333, 0.1667, 0.17], ["Ga", 0.0, 0.5, 0.2095], ["Ga", 0.1667, 0.8333, 0.2095], ["Ga", 0.0, 0.0, 0.2095], ["Ga", 0.1667, 0.3333, 0.2095], ["Ga", 0.3333, 0.6667, 0.2095], ["Ga", 0.3333, 0.1667, 0.2095], ["Ga", 0.5, 0.5, 0.2095], ["Ga", 0.6667, 0.8333, 0.2095], ["Ga", 0.5, 0.0, 0.2095], ["Ga", 0.6667, 0.3333, 0.2095], ["Ga", 0.8333, 0.6667, 0.2095], ["Ga", 0.8333, 0.1667, 0.2095], ["N", 0.1667, 0.6667, 0.2224], ["N", 0.3333, 1.0, 0.2224], ["N", 0.1667, 0.1667, 0.2224], ["N", 0.3333, 0.5, 0.2224], ["N", 0.5, 0.8333, 0.2224], ["N", 0.5, 0.3333, 0.2224], ["N", 0.6667, 0.6667, 0.2224], ["N", 0.8333, 1.0, 0.2224], ["N", 0.6667, 0.1667, 0.2224], ["N", 0.8333, 0.5, 0.2224], ["N", 0.0, 0.8333, 0.2224], ["N", 1.0, 0.3333, 0.2224], ["H", 0.3333, 1.0, 0.243], ["H", 0.1667, 0.1667, 0.243], ["H", 0.3333, 0.5, 0.243], ["H", 0.5, 0.8333, 0.243], ["H", 0.6667, 0.6667, 0.243], ["H", 0.6667, 0.1667, 0.243], ["H", 0.8333, 0.5, 0.243], ["H", 0.0, 0.8333, 0.243], ["H", 1.0, 0.3333, 0.243], ["N", 0.1145, 0.0605, 0.7514], ["Ca", 0.0678, 0.6157, 0.7934], ["Ca", 0.9538, 0.2249, 0.8973], ["O", 0.6666, 0.8228, 0.603], ["O", 0.9106, 0.2198, 0.7282], ["N", 0.3998, 0.9422, 0.8226], ["N", 0.6781, 0.3607, 0.9605], ["Al", 0.6695, 0.8826, 0.7662], ["O", 0.1645, 0.5425, 0.6754], ["Al", 0.5572, 0.3481, 0.7129], ["O", 0.3846, 0.3713, 0.7858], ["O", 0.1687, 0.246, 0.916], ["O", 0.1128, 0.1637, 0.6993], ["O", 0.7985, 0.1232, 0.6], ["N", 0.321, 0.1761, 0.9622], ["Ca", 0.2012, 0.3569, 0.8183], ["O", 0.8513, 0.1949, 0.6521], ["O", 0.1195, 0.0424, 0.6444], ["N", 0.519, 0.1177, 0.8651], ["O", 0.3347, 0.7479, 0.8688], ["Al", 0.5011, 0.3299, 0.9487], ["N", 0.3326, 0.6792, 0.8058], ["O", 0.3152, 0.6757, 0.9567], ["Al", 0.3154, 0.7157, 0.6762], ["O", 0.1676, 0.3194, 0.6054], ["Ca", 0.5165, 0.2962, 0.6326], ["Al", 0.3532, 0.0662, 0.9391], ["N", 0.1074, 0.75, 0.835], ["Ca", 0.4325, 0.2006, 0.7669], ["O", 0.0346, 0.2418, 0.7841], ["O", 0.326, 0.3264, 0.6494], ["O", 0.8085, 0.6385, 0.6013], ["N", 0.1016, 0.9967, 0.8047], ["Ca", 0.8454, 0.0213, 0.8288], ["O", 0.5683, 0.9573, 0.7756], ["Al", 0.6173, 0.5473, 0.8632], ["O", 0.9771, 0.7456, 0.7686], ["Ca", 0.2901, 0.1636, 0.6801], ["Al", 0.2609, 0.797, 0.9512], ["N", 0.7417, 0.1757, 0.8329], ["Al", 0.0443, 0.8383, 0.9436], ["Ca", 0.6816, 0.2067, 0.6805], ["Ca", 0.8035, 0.7353, 0.801], ["Ca", 0.6562, 0.1485, 0.9443], ["Al", 0.5667, 0.0174, 0.8392], ["Al", 0.2183, 0.2181, 0.6245], ["O", 0.944, 0.4371, 0.8198], ["Ca", 0.9075, 0.0024, 0.7247], ["Al", 0.064, 0.8911, 0.8365], ["O", 0.8836, 0.8304, 0.8431], ["Al", 0.1609, 0.1777, 0.9489], ["N", 0.2179, 0.8985, 0.9263], ["Al", 0.0083, 0.5589, 0.678], ["N", 0.4718, 0.2161, 0.9177], ["Ca", 0.9665, 0.8037, 0.6694], ["N", 0.0121, 0.992, 0.9582], ["Al", 0.394, 0.8722, 0.7896], ["O", 0.8523, 0.8098, 0.7039], ["Ca", 0.3385, 0.5219, 0.6336], ["O", 0.3066, 0.6802, 0.6051], ["Al", 0.203, 0.2165, 0.7308], ["Ca", 0.8485, 0.4826, 0.9272], ["O", 0.4603, 0.7113, 0.6613], ["N", 0.5725, 0.2958, 0.8081], ["O", 0.7388, 0.3547, 0.6074], ["Ca", 0.8508, 0.6483, 0.7302], ["O", 0.5289, 0.5284, 0.6074], ["Al", 0.0303, 0.0777, 0.7816], ["O", 0.2051, 0.3763, 0.7388], ["Ca", 0.671, 0.6642, 0.9359], ["Al", 0.7541, 0.205, 0.6245], ["Ca", 0.8721, 0.8396, 0.8885], ["O", 0.5826, 0.1154, 0.6366], ["O", 0.6068, 0.8694, 0.8364], ["Ca", 0.0356, 0.3049, 0.6863], ["Ca", 0.9328, 0.5629, 0.8566], ["O", 0.8259, 0.9896, 0.9122], ["Al", 0.8764, 0.5351, 0.6161], ["O", 0.8347, 0.1347, 0.962], ["N", 0.4876, 0.4852, 0.9577], ["Ca", 0.1692, 0.7056, 0.734], ["N", 0.3097, 0.1444, 0.6051], ["Al", 0.8428, 0.3421, 0.7286], ["O", 0.7016, 0.8431, 0.9623], ["Al", 0.1496, 0.9773, 0.6135], ["Ca", 0.5434, 0.7929, 0.8797], ["Ca", 0.5062, 0.9742, 0.7332], ["O", 0.2743, 0.7975, 0.6491], ["O", 0.4298, 0.9747, 0.9613], ["O", 0.7607, 0.7642, 0.6479], ["Ca", 0.2934, 0.9198, 0.8806], ["O", 0.6079, 0.5251, 0.7208], ["Ca", 0.6333, 0.7221, 0.6935], ["Al", 0.8446, 0.9916, 0.9474], ["O", 0.7552, 0.267, 0.9094], ["Al", 0.042, 0.3345, 0.7538], ["O", 0.8982, 0.7182, 0.9246], ["O", 0.3567, 0.7965, 0.7072], ["O", 0.0277, 0.6874, 0.701], ["Al", 0.5127, 0.7027, 0.8149], ["N", 0.084, 0.7296, 0.9684], ["O", 0.8847, 0.3989, 0.6935], ["O", 0.661, 0.8809, 0.7308], ["Al", 0.6367, 0.2737, 0.8412], ["O", 0.0223, 0.5458, 0.5992], ["N", 0.9791, 0.6151, 0.6453], ["Ca", 0.3008, 0.4837, 0.9374], ["O", 0.165, 0.0074, 0.8635], ["N", 0.6763, 0.4159, 0.8674], ["O", 0.972, 0.4078, 0.8747], ["Al", 0.6885, 0.6863, 0.6174], ["Al", 0.2825, 0.7605, 0.8355], ["O", 0.0144, 0.2198, 0.8476], ["O", 0.1498, 0.3162, 0.9648], ["O", 0.5386, 0.294, 0.6781], ["Al", 0.1298, 0.92, 0.7715], ["Al", 0.6078, 0.2546, 0.8914], ["O", 0.0014, 0.9757, 0.5991], ["Ca", 0.2916, 0.2209, 0.8823], ["O", 0.8403, 0.9591, 0.7807], ["N", 0.9724, 0.4569, 0.7544], ["N", 0.628, 0.6547, 0.8913], ["Ca", 0.8657, 0.0011, 0.63], ["O", 0.3551, 0.3153, 0.841], ["Ca", 0.4386, 0.5221, 0.7536], ["N", 0.647, 0.2588, 0.7297], ["O", 0.3777, 0.257, 0.7242], ["Al", 0.1518, 0.6909, 0.6233], ["Al", 0.92, 0.3099, 0.8443], ["Ca", 0.7721, 0.2835, 0.7901], ["O", 0.594, 0.7164, 0.7814], ["N", 0.578, 0.5858, 0.8287], ["Ca", 0.333, 0.105, 0.8271], ["Al", 0.4898, 0.4042, 0.8153], ["O", 0.1586, 0.8318, 0.6022], ["Ca", 0.4856, 0.8735, 0.6294], ["N", 0.2902, 0.9066, 0.764]]}, "definitions": "The barrier for holes is the channel's valence edge less the insulator's, and that for electrons is the insulator's conduction edge less the channel's. By our own rule, the glass's valence edge passes over one filled level for every 20 anions, which in oxides usually puts it 0.2 to 0.7 eV under the highest, and with nitrogen can put it further. Its conduction edge passes over up to as many empty levels that are spread over fewer than ten atoms.", "run_times": ["r²SCAN and HSE06 on the channel's crystal (4 atoms): 11 s on 16 vCPUs (Intel Xeon).", "melt, quench and vibrations of the glass with PET-MAD, 6 runs (121 atoms): 930 to 2,177 s each on 4 vCPUs (AMD EPYC, Intel Xeon).", "r²SCAN relaxation of the glass in the DFT code, 6 runs (121 atoms): 100 to 358 s each on 16 vCPUs (AMD EPYC, Intel Xeon).", "levels of the glass in the DFT code, once with HSE06 and twice with dielectric-dependent PBE0, 6 runs (121 atoms): 218 to 533 s each on 16 vCPUs (AMD EPYC, Intel Xeon).", "melt and quench of the insulator on the channel with PET-MAD, 10 runs (305 atoms): 1,135 to 1,772 s each on 16 vCPUs (AMD EPYC, Intel Xeon).", "r²SCAN relaxation of the stack in the DFT code, 10 runs (395 atoms): 508 to 1,589 s each on 16 vCPUs (AMD EPYC, Intel Xeon)."]}